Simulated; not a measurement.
{"what": "The passage of one Co atom through graphene with a six-atom hole (one ring) whose 6 rim atoms are replaced by O.", "series": ["Metals through graphene with a six-atom hole (one ring) whose 6 rim atoms are replaced by O (the metal changes)", "Co through openings in graphene (the opening changes)"], "method": "Plane-wave PAW DFT in our DFT code, with a smooth cutoff about 540 eV, Gaussian smearing of 0.05 eV, a dipole correction and a search for lower electronic states at each minimum and top. Structures, and every value that names no other method, are from r²SCAN+rVV10 on a shifted 2×2 k-mesh, at its own lattice constant. The values of HSE06+rVV10, rev-vdW-DF2, RPBE are single points at those structures, and not their own minima or saddles. HSE06's rVV10 has our DFT code's own fitted damping. RPBE has no dispersion. Each value under energies includes the change that r²SCAN+rVV10 gave on a shifted 4×4 k-mesh. The periodic cell is neutral, with one guest, and the sheet free-standing, with no substrate, metal film or field. Energies are static, with no zero-point or thermal terms, and with collinear spin and no spin–orbit coupling.", "search": "The learned potential PET-MAD-S 1.6 proposed the structures: it dropped the atom on up to ten spots of each face (or of one, where they're alike) and put it at 16 random places in the sheet, all within 3.4 Å of the defect's middle, and relaxed 1 way through, of which 1 had its minima relaxed in DFT. The minima and tops given here were then relaxed in r²SCAN+rVV10, with every atom free and the cell fixed, the tops by a climbing elastic band. The atom was also dropped into the widest channel in r²SCAN+rVV10 itself. The path is the lowest over all those hops, which may be joined through copies by symmetry. Hops that looked far lower than the highest weren't climbed. No path was tried on which the atom stays behind in place of one of the sheet's, so a lower route may exist. The hops include a band down the opening's middle, which r²SCAN+rVV10 climbed with no proposal.", "lab_check": "The barriers are unchecked, as we found no measured one for a metal's passage through a known opening. Against related measurements, mostly on supported sheets or bulk crystals, r²SCAN+rVV10 missed two of our marks. Taking a top under the free atom's energy plus 0.3 eV as passable, it gave 4 of 5 reported outcomes (3 of them inferred with DFT's help), but not the only one that was blocked, Au at bilayer silica. For K on graphene it gave a binding 46% (0.46 eV) stronger, and a height just over 7% lower, than those on graphite, against marks of 25% and 7%. It met our marks on 6 bond lengths in graphene's holes (1.2% off on average; 4 are EXAFS fits of N-doped carbon powders) and on adatoms' sites and magnetism (5 of 6 right, but not Co's site).", "known_errors": "The search can miss a lower path or minimum. A second one, with other random starts and twice the effort, moved 5 of 58 random cases' barriers by over 0.1 eV: one down by 0.4 eV (53%), and four up by 8 to 14%. Another learned potential led DFT to a barrier over 0.1 eV lower in 2 of 27 (by 4 to 5%), and to such a deeper minimum in 1 of 28 (by 7% of its binding). Cells about twice as large moved 10 barriers by 0.05 eV on average (1.5% of their mean, but 45% of the smallest), and their binding energies by up to 7%, though the cases that depend most on the k-mesh weren't among them. In 4 cases VASP, on the same structures, differed by up to 0.02 eV in the barrier (at most 8%) and up to 0.13 eV in the binding energy (29% of that one).", "definitions": "A minimum counts if the guest has pulled none of the sheet's atoms from its place and lies within 4.2 Å of the defect's axis, or else only where no other was found. A landing is the lowest such one that an atom dropped from that side relaxed into, which can lie within the sheet, or at which the proposed paths stopped at over 0.5 Å from the middle on that side, if the way from there has the same top. A barrier is the path's top over that landing, so it leaves out the energy to get away again afterwards. The binding energy is the free atom's and the empty sheet's, less that of the deepest minimum that counts, which needn't lie on the path. A height is over the sheet's middle plane, as that lies about the atom. The solid metal is hcp Co.", "empty_sheet": {"cell": "C60O6", "unstrained_lattice_constant_A": 2.455, "faces_are_alike": true, "widest_straight_channel_radius_to_the_nuclei_A": 2.83, "buckling_A": 0.0, "cell_moment_muB": {"r²SCAN+rVV10": 0.0, "HSE06+rVV10": 0.0, "rev-vdW-DF2": 0.0, "RPBE": 0.0}, "work_function_of_the_upper_face_eV": 4.06, "about": "This is the lowest form that was found from starts near the plain cut. One whose atoms have hopped to other sites could be lower.", "largest_move_as_the_opening_relaxed_A": 0.04}, "free_atom_moment_muB": {"r²SCAN+rVV10": 3.0, "HSE06+rVV10": 3.0, "rev-vdW-DF2": 3.0, "RPBE": 3.0}, "outcome": "In r²SCAN+rVV10 the cell's moment is 3 μB at the upper landing and 1 at the top, so the barrier assumes that the spin changes freely on the way. In its deepest minimum the guest has opened a bond of the sheet, and pushed one O 1.6 Å from its site. That minimum still counts, as each atom keeps at least half of its bonds.", "energies": {"barrier_from_above_eV": {"r²SCAN+rVV10": 1.19, "HSE06+rVV10": 1.41, "rev-vdW-DF2": 0.82, "RPBE": 1.08}, "binding_energy_eV": {"r²SCAN+rVV10": 1.25, "HSE06+rVV10": 0.73, "rev-vdW-DF2": 1.07, "RPBE": 0.5}, "top_over_the_free_atom_eV": {"r²SCAN+rVV10": -0.06, "HSE06+rVV10": 0.68, "rev-vdW-DF2": -0.25, "RPBE": 0.58}, "deepest_minimum_over_the_solid_metal_eV": {"r²SCAN+rVV10": 3.65}, "top_over_the_solid_metal_eV": {"r²SCAN+rVV10": 4.84}, "deepest_minimum_over_an_adatom_on_the_perfect_sheet_eV": {"r²SCAN+rVV10": -0.43, "HSE06+rVV10": -0.45, "rev-vdW-DF2": -0.29, "RPBE": -0.36}, "top_over_an_adatom_on_the_perfect_sheet_eV": {"r²SCAN+rVV10": 0.77, "HSE06+rVV10": 0.95, "rev-vdW-DF2": 0.53, "RPBE": 0.72}}, "agreement": {"barrier_from_above": "The 4 functionals span 0.59 eV (50% of r²SCAN+rVV10's value), and agree on the sign.", "binding_energy": "The 4 functionals span 0.75 eV (60% of r²SCAN+rVV10's value), and agree on the sign.", "top_over_the_free_atom": "The 4 functionals span 0.93 eV, and differ in sign."}, "rates": {"about": "log₁₀ of the passages a second of an atom at the upper landing, by Arrhenius's law with an assumed, and not calculated, attempt frequency of 10¹³ per second. It leaves out getting away on the far side, and the atom's leaving by easier ways.", "at_100_C": {"r²SCAN+rVV10": -3.1, "HSE06+rVV10": -6.0, "rev-vdW-DF2": 1.9, "RPBE": -1.6, "spread_in_decades": 8.0}, "at_400_C": {"r²SCAN+rVV10": 4.1, "HSE06+rVV10": 2.4, "rev-vdW-DF2": 6.9, "RPBE": 4.9, "spread_in_decades": 4.4}}, "landing_from_above": {"height_A": 0.47, "nearest_neighbours_A": {"O": [1.84], "C": [1.91, 2.16]}, "guest_hirshfeld_moment_muB": 2.44, "guest_bader_charge_e": 0.97, "sheet_bonds_opened": ["C–O from 1.39 to 2.67 Å"], "largest_move_of_a_sheet_atom_A": 1.64, "cell_moment_muB": {"r²SCAN+rVV10": 3.0, "HSE06+rVV10": 3.0, "rev-vdW-DF2": 3.0, "RPBE": 3.0}, "work_function_of_the_upper_face_eV": 4.17}, "top_of_the_path": {"height_A": -0.47, "nearest_neighbours_A": {"O": [1.66, 1.93], "C": [1.8, 2.22]}, "guest_hirshfeld_moment_muB": 0.98, "guest_bader_charge_e": 0.91, "sheet_bonds_opened": ["C–O from 1.39 to 2.47 Å"], "largest_move_of_a_sheet_atom_A": 0.91, "cell_moment_muB": {"r²SCAN+rVV10": 1.0, "HSE06+rVV10": 1.0, "rev-vdW-DF2": 1.0, "RPBE": 1.0}, "work_function_of_the_upper_face_eV": 4.04, "energy_of_bending_the_sheet_alone_eV": 4.72}, "path": {"about": "From above to below, in r²SCAN+rVV10, without the finer mesh. Energies count from the landing from above, and the images' include the smearing's entropy.", "steps": [{"minimum_eV": 0.0, "height_A": 0.47, "nearest_neighbours_A": {"O": [1.84], "C": [1.91, 2.16]}}, {"hop": "climbed", "top_eV": 1.19, "images_height_A": [0.47, -0.34, -0.39, -0.47, -0.37, 0.17, -0.47], "images_eV": [0.0, 0.04, 0.39, 1.19, 0.46, 0.07, 0.0], "images_cell_moment_muB": [3.0, 1.0, 1.0, 1.0, 1.0, 1.0, 3.0]}, {"minimum_eV": 0.0, "height_A": -0.47, "nearest_neighbours_A": {"O": [1.84], "C": [1.91, 2.16]}}], "higher_paths_tops_eV": [1.52, 1.56]}, "structures": {"about": "Cartesian positions in Å, from r²SCAN+rVV10, of the guest and of 24 of the sheet's atoms about its way.", "cell": [[14.728, 0.0, 0.0], [-7.364, 12.755, 0.0], [0.0, 0.0, 14.0]], "empty": ["C -1.21 3.51 0.00", "O 0.00 2.83 0.00", "C 2.43 -2.80 0.00", "O 2.45 -1.41 0.00", "O 2.45 1.41 0.00", "C 3.64 0.70 0.00", "C 1.21 3.51 0.00", "C 2.43 2.80 0.00", "C 3.64 -0.70 0.00", "C -4.90 -2.83 0.00", "C -3.66 -3.53 0.00", "C -4.89 -1.40 0.00", "C -4.89 1.40 0.00", "C -3.64 0.70 0.00", "C -1.23 -4.93 0.00", "C -2.43 -2.80 0.00", "C -1.21 -3.51 0.00", "C -3.64 -0.70 0.00", "O -2.45 -1.41 0.00", "O -2.45 1.41 0.00", "C -3.66 3.53 0.00", "C -2.43 2.80 0.00", "O 0.00 -2.83 0.00", "C 1.21 -3.51 0.00"], "landing_from_above": ["Co -1.82 -1.07 0.03", "C -1.21 3.51 -0.10", "O 0.00 2.82 -0.12", "C 2.45 -2.83 0.16", "O 2.45 -1.44 0.15", "O 2.44 1.40 0.05", "C 3.63 0.69 0.07", "C 1.21 3.50 -0.03", "C 2.42 2.79 0.03", "C 3.64 -0.72 0.09", "C -4.84 -2.80 -0.16", "C -3.60 -3.52 0.07", "C -4.90 -1.38 -0.36", "C -4.93 1.45 -0.08", "C -3.74 0.79 -0.36", "C -1.19 -5.02 0.22", "C -2.34 -2.88 0.30", "C -1.19 -3.62 0.30", "C -3.76 -0.55 -0.77", "O -2.78 -0.99 -1.55", "O -2.50 1.45 -0.38", "C -3.66 3.54 -0.04", "C -2.44 2.83 -0.17", "O 0.02 -2.90 0.34", "C 1.24 -3.55 0.23"], "top_of_the_path": ["Co -1.99 -0.24 -0.86", "C -1.24 3.54 -0.28", "O -0.03 2.85 -0.31", "C 2.45 -2.85 0.28", "O 2.44 -1.45 0.22", "O 2.40 1.40 0.02", "C 3.60 0.68 0.06", "C 1.19 3.52 -0.13", "C 2.39 2.79 0.00", "C 3.62 -0.73 0.11", "C -4.82 -2.77 -0.25", "C -3.57 -3.50 -0.05", "C -4.88 -1.33 -0.44", "C -5.04 1.54 -0.37", "C -3.90 0.87 -0.67", "C -1.20 -5.06 0.47", "C -2.23 -2.93 0.05", "C -1.13 -3.69 0.43", "C -3.78 -0.47 -0.74", "O -1.74 -1.76 -0.23", "O -2.64 1.57 -0.88", "C -3.70 3.59 -0.21", "C -2.48 2.89 -0.42", "O 0.05 -2.97 0.55", "C 1.26 -3.58 0.42"]}, "run_times": ["relaxation with r²SCAN+rVV10 in our DFT code (2 atoms): 4 s on 8 vCPUs (AMD EPYC).", "starting structures, relaxed by the learned potential PET-MAD-S 1.6 (66 atoms): 47 s on 4 vCPUs (AMD EPYC).", "r²SCAN+rVV10 relaxations in our DFT code, with searches for lower electronic states, 8 runs (66 to 67 atoms): 65 to 970 s each on 16 vCPUs (AMD EPYC, Intel Xeon).", "a search for resting places and paths, by the learned potential PET-MAD-S 1.6 (67 atoms): 194 s on 8 vCPUs (AMD EPYC).", "r²SCAN+rVV10 climbing elastic band in our DFT code, with a search for lower electronic states at its top, 3 runs (67 atoms): 1,560 to 4,633 s each on 16 vCPUs (AMD EPYC).", "single points in our DFT code, with searches for lower electronic states, by r²SCAN+rVV10, rev-vdW-DF2, RPBE, 4 runs (1 to 67 atoms): 204 to 603 s each on 16 vCPUs (AMD EPYC).", "HSE06+rVV10 single point in our DFT code, started from r²SCAN+rVV10's, with searches for lower electronic states, 4 runs (1 to 67 atoms): 24 to 75 s each on one H200.", "single points in our DFT code, with searches for lower electronic states, by r²SCAN+rVV10 (66 atoms): 165 s on 16 vCPUs (AMD EPYC).", "r²SCAN+rVV10 relaxation of the solid metal in our DFT code (2 atoms): 16 s on 8 vCPUs (AMD EPYC)."]}